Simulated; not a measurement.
{"fragment": "SiFN(CH3)2", "formula": "SiC2H6NF", "face": "MnP-type RhSi(011)", "about": "Part of a network of reactions for the thermal atomic layer deposition of RhSi on itself. The slab was cut from the crystal at rev-vdW-DF2's lattice (a = 5.570, b = 3.107, c = 6.393 Å), and is 7.0 Å thick, with its lowest 50% of atoms held and Si outermost. In rev-vdW-DF2 it had the lowest surface energy of 38 endings of 9 low-index faces that aren't polar, each in its smallest cell, at chemical potentials midway between those of the film's equilibria with its two neighbouring solids. In rev-vdW-DF2's tests of this slab with Cl, CO and an adatom, a finer k-mesh than the energies' moved an energy of adsorption by up to 0.02 eV (1.2%), and more held layers by 0.05 eV (3.8%), where the percentages are of those energies' mean size. The film is taken to be this form of the crystal, though it may grow in another, or be amorphous.", "method": "Plane-wave PAW DFT. rev-vdW-DF2 made the structures and vibrations, from starts that learned potentials proposed, and r²SCAN+rVV10, optB88-vdW and RPBE are single points on those structures. optB88-vdW is close kin to rev-vdW-DF2, so their agreement shows little, and RPBE has no dispersion, so it binds large fragments too weakly. A star marks what is adsorbed. Each fragment is alone in its cell on a clean face, where a film that grows is crowded and rough. Energies are electronic, with no zero-point energy unless they say so. The slab is Rh48Si48, with its lowest 48 atoms held, in a cell of 1.58 nm² by 25 Å, with a dipole correction. Its k-mesh is 2×2 shifted for structures and 2×2 shifted for energies, which are extrapolated from a Gaussian smearing of 0.2 eV. Each energy had a search for lower electronic states. rev-vdW-DF2's also tested for a magnet, and the other methods have spin only where it found one. Free molecules and solids were relaxed in rev-vdW-DF2 too, in cells and meshes of their own, and each method has one cutoff for them and the slab. Atoms count as bonded within 1.22 times the sum of their covalent radii plus 0.1 Å, and hollows of different stacking aren't told apart. Wavenumbers are with the slab held still, so by the reduced mass the stretch of a bond to one of its atoms is too low, by up to about half where that atom is much the lighter.", "search": "The learned potential PET-MAD relaxed 112 starts, which were made by docking it at random sites. It then tried 96 changes to the lowest. Another learned potential relaxed 144 more starts. DFT relaxed 3 of the proposed structures.", "known_errors": ["Against 9 binding energies of H, O and small molecules on Ru, Rh and Ir, derived from measurements, the mean absolute error was 0.33 eV (29% of the mean size) in rev-vdW-DF2, 0.49 (43%) in r²SCAN+rVV10, 0.33 (29%) in optB88-vdW and 0.29 (25%) in RPBE. In rev-vdW-DF2, all of them were too strong. RPBE's error is mostly that of NH₃ and two alkanes, which it binds too weakly or not at all. In rev-vdW-DF2, 7 differences between them of over 0.2 eV (0.61 on average) were 25% off, and 100% had the right sign. So rev-vdW-DF2 missed our pass mark (0.2 eV and 25%, with differences under 50% off and 85% right in sign). Trends between faces are barely tested. No measured case had a halogen, a precursor or a large ligand, or was on Mo or a compound.", "A random 75 early fragments were searched again, about three times as hard and from another seed. In rev-vdW-DF2 that found a state over 0.1 eV lower (3% of a mean formation energy) in 6 of them, by at most 0.8 eV. The larger ones among them had had about 50 to 65 starts on PET-MAD, where later ones have 112."], "first_starts_that_became_something_else_on_PET-MAD": {"SiN(CH3)2* + F*": 4}, "formation_energy_eV": {"reaction": "2 CH4(g) + NH3(g) + SiH4(g) + HF(g) → SiFN(CH3)2* + 5 H2(g)", "rev-vdW-DF2": -1.71, "r²SCAN+rVV10": -1.68, "optB88-vdW": -1.74, "RPBE": -0.03, "range": "1.71 eV, 133% of their mean size (0.06 eV without RPBE)", "signs": "too near zero to tell"}, "in_rev-vdW-DF2": {"bonded": "N to 1 Si; Si to 2 Rh and 1 Si", "bonds_to_the_slab_Å": {"N5–Si(s)": [1.97], "Si10–Rh(s)": [2.31, 2.33], "Si10–Si(s)": [2.81]}, "own_bonds_Å": {"C1–N5": 1.49, "N5–C6": 1.49, "N5–Si10": 1.91, "Si10–F11": 1.62}, "bader_charge_e": 0.23, "bader_charges_e": {"C1": 0.27, "N5": -1.49, "C6": 0.28, "Si10": 1.85, "F11": -0.86}, "work_function_eV": {"clean": 4.84, "with_it": 4.32}, "d_band_centre_of_the_bonded_atoms_when_clean_eV": -2.06, "largest_move_of_a_slab_atom_Å": 0.22, "wavenumbers_cm-1": "90 92 108 159 205 213 231 243 253 274 325 389 482 516 814 869 1001 1076 1095 1148 1203 1382 1409 1422 1428 1443 1447 2919 2939 2996 3001 3014 3027", "poses_and_their_eV_above_it_on_the_structures_mesh": [["N to 1 Si; Si to 2 Rh and 1 Si", 0.0], ["N to 1 Si; Si to 2 Rh and 1 Si", 0.18], ["N to 1 Si; Si to 1 Rh and 2 Si", 0.44]], "structure_Å": "C1 0.00 0.00 2.52; H2 0.42 -0.74 1.82; H3 0.57 -0.02 3.46; H4 -1.05 -0.25 2.73; N5 0.08 1.36 1.92; C6 -0.48 2.36 2.87; H7 -1.53 2.11 3.07; H8 -0.43 3.36 2.44; H9 0.09 2.34 3.81; Si10 1.80 1.87 1.26; F11 2.35 2.64 2.57; Si(s) -0.76 1.58 0.15; Rh(s) 1.19 2.82 -0.76; Rh(s) 3.17 0.84 -0.33"}, "run_times": ["a search for a fragment's poses with the learned potential PET-MAD (107 atoms): 706 s on 16 vCPUs (AMD EPYC).", "relaxations with a learned potential, and not DFT (107 atoms): 23 s on one shared H100.", "rev-vdW-DF2 relaxation of a slab, 4 runs (96 to 107 atoms): 34 to 320 s each on 16 vCPUs (AMD EPYC, Intel Xeon).", "rev-vdW-DF2 single point on a slab, with a search for lower electronic states, 3 runs (96 to 107 atoms): 30 to 298 s each on 16 vCPUs (AMD EPYC).", "r²SCAN+rVV10 single point on a slab, with a search for lower electronic states, 2 runs (96 to 107 atoms): 138 to 271 s each on 16 vCPUs (AMD EPYC).", "optB88-vdW single point on a slab, with a search for lower electronic states, 2 runs (96 to 107 atoms): 26 to 45 s each on 16 vCPUs (AMD EPYC).", "RPBE single point on a slab, with a search for lower electronic states, 2 runs (96 to 107 atoms): 19 to 29 s each on 16 vCPUs (AMD EPYC).", "rev-vdW-DF2 force constants of an adsorbate by finite differences in the DFT code, 2 runs (107 atoms): 867 to 975 s each on 16 vCPUs (AMD EPYC)."]}